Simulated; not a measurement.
{"formula": "Ta5Si3", "space_group": "I4/mcm", "property": "surface energy and work function", "of": {"face": "(0 0 1)", "termination": "half a plane of Si, with 2 Ta at 1.19 Å beneath it as cut"}, "method": {"name": "r²SCAN on a slab", "program": "dft", "known_error": "In our r²SCAN tests, work functions were 0.2 eV too low on average and up to 0.7 (37 faces of 16 crystals), and five elements' mean surface energies within 21% of measurement; compounds' are untested."}, "notes": ["The surface stress is rough: in our test on one face of a metal, it went from 0.8 to 1.9 N/m with the mesh and the thickness.", "The cut leaves half of one plane on each side, and a face that ends in a whole plane can have very different values.", "The cut breaks 28.2 Ta–Ta (2.85 to 3.21 Å) and 23.5 Ta–Si (2.71 to 2.97 Å) bonds per nm², for the two new faces together.", "The slab is bare and stoichiometric. A learned potential (PET-OMat) chose its cut and starting positions, from which r²SCAN relaxed it. A reconstruction may have been missed, and no other thickness was tried.", "The values leave out spin–orbit coupling."], "caution": "The crystal's structure or ground state is in some doubt; see the notes after the results.", "values": {"surface_energy_J_per_m2": 2.96, "work_function_eV": 4.35, "tensile_surface_stress_averaged_over_directions_N_per_m": 0.6, "outer_atoms_move_out_from_slab_middle_A": {"Si": -0.23}}, "structure": {"cell": {"a": 6.526, "c": 11.865}, "sites": [["Ta", "4c", 0, 0, 0], ["Ta", "16l", 0.1651, 0.6651, 0.1499], ["Si", "4a", 0, 0, 0.25], ["Si", "8h", 0.3703, 0.8703, 0]], "relaxed_in": "r²SCAN", "starting_structure": "a measured one from the Crystallography Open Database", "slab": {"atoms": 64, "thickness_A": 11.9, "surface_cell": {"a": 9.23, "b": 9.23, "gamma": 90.0}}}, "ground_state": {"method": "r²SCAN", "program": "dft", "energy_above_hull_meV_per_atom": 0, "magnetic_order": "none"}, "notes_on_the_results": {"notes": ["Another cut of this face gives 3.01 J/m², as the mean of its two sides.", "The remaining notes are on the crystal's structure and ground state.", "Learned potentials relaxed some other structures of this formula and put them higher, and DFT didn't calculate them, so one may still be lower."]}, "run_times": {"this_property": ["The learned potential PET-OMat, screening and relaxations of candidate slabs, 4 runs (at most 112 atoms): from 43 s (1 face) to 2.6 min (13 faces) on 16 vCPUs (AMD EPYC), summing to 5.9 min.", "r²SCAN relaxation in a fixed cell, 5 runs (cell with vacuum): from 93 s (32 atoms, 36 k-points, 5 steps) to 17 min (64 atoms, 20 k-points, 6 steps) on 16 vCPUs (AMD EPYC), summing to 38 min.", "r²SCAN single point, 10 runs: from 23 s (16 atoms, 891 k-points) to 8.4 min (64 atoms, 40 k-points, cell with vacuum) on 16 vCPUs, summing to 23 min.", "Together these used 18 vCPU-hours.", "These runs were for 5 cuts of its faces together."]}}